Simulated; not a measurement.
{"formula": "Cs3PdF5", "space_group": "P4/mbm", "property": "Bader charges", "method": {"name": "r²SCAN, with Bader's analysis of the density", "program": "our DFT code", "known_error": "In our tests on over 100 crystals, our DFT code's and VASP's mean charges of an element differed by 0.01 e in the median, and by about 0.3 e at most, in perchlorates, where our DFT code's match a calculation with all the electrons."}, "notes": ["Sites are numbered by element in the order of the structure's list, and are given only where an element's atoms differ by 0.05 e or more.", "A Bader charge is not an oxidation state: in a salt it's usually smaller, and in an alloy it also counts how the atoms share the space.", "Our own script averages the atoms' charges, and gives any maximum of the density on a bond between two like atoms of a non-metal or metalloid to those atoms.", "The remaining notes are on the crystal's structure and ground state.", "In our tests on compounds of Rh, Ir, Pd, Pt or Au with oxygen or a halogen, the gap in r²SCAN was typically 30 to 50% narrower than HSE06's, which may itself be too wide."], "structure": {"cell": {"a": 7.87, "c": 6.658}, "sites": [["Cs", "2a", 0, 0, 0], ["Cs", "4h", 0.1762, 0.6762, 0.5], ["Pd", "2d", 0, 0.5, 0], ["F", "2b", 0, 0, 0.5], ["F", "8k", 0.3727, 0.8727, 0.2045]], "relaxed_in": "r²SCAN", "starting_structure": "a calculated one from the Materials Project"}, "values": {"mean_charges_e": {"Cs": 0.91, "Pd": 1.03, "F": -0.75}, "charges_of_unlike_sites_e": {"F1": -0.89, "F2": -0.72}, "mean_basin_volumes_Å3": {"Cs": 34.6, "Pd": 21.3, "F": 16.2}}, "ground_state": {"method": "r²SCAN", "program": "our DFT code", "energy_above_hull_meV_per_atom": 0, "magnetic_order": "none"}, "run_times": {"this_property": ["Our DFT code, r²SCAN single point with Bader charges (18 atoms, 96 k-points): 50 s on 4 vCPUs (Intel Xeon)."]}}